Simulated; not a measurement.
{"material": "amorphous Zr₀.₆Al₀.₄O₁.₈ on monolayer WS₂", "family": "amorphous insulators on monolayer channels", "design": {"channel": "WS2", "host": "Zr", "guest": "Al", "share": 0.4, "nitrogen": 0}, "what": "one cell of amorphous Zr₀.₆Al₀.₄O₁.₈", "formula": "Al16Zr24O72", "method": "Quenched from the melt with the learned potential PET-MAD, which also gave the vibrations, and relaxed with its cell in r²SCAN (our DFT code). The gap with vibrations is from one snapshot, so its difference from the gap at rest is noisy. A gap is at Γ. It passes over one filled level for every 20 anions, and up to as many empty ones that are spread over fewer than ten atoms. The optical permittivity is from r²SCAN in VASP.", "check_against_measurements": {"summary": "This method failed its check, against 20 barriers for holes by photoemission on MoS₂ and WS₂ of one or more layers. A change of insulator was 1.31 eV off (root mean square), where 0.5 was allowed and predicting no change gives 1.28. The values were 1.0 eV off, and the worst, one each of TiO₂ and ZnO, 2.5 eV. Three changes of channel on silica were 0.95 eV off, against 0.57. Six conduction edges by internal photoemission were from 0.4 eV too low to 1.4 eV too high. These figures are from before hydrogen was tethered to the anions in the melt. The channel's gap, which the barrier for electrons subtracts, is unchecked, as are the density, the permittivity and the bonds.", "properties": {}}, "caveats": ["By our own rule, a cell is partly crystallised if its cations' strongest Bragg peak is over half a perfect crystal's. Glassy ones have 0.15 to 0.4 of it, and some lie between.", "The hybrid's gaps of these glasses can miss those of real films by about 2 eV either way. Silica's is 9.9 eV against a measured 8.9 (Afanas'ev and Stesmans, 2000)."], "quench_ps": 14.1, "partly_crystallised": false, "density_g_cm3": 4.586, "optical_permittivity_zz": 3.944, "gap_ev": {"r2scan": 4.356, "hse06": 5.462, "dielectric_dependent_pbe0": 6.267, "dielectric_dependent_pbe0_with_vibrations": 6.061}, "cations": {"Al": {"anions_around": 4.75, "median_bond_angstrom": 1.816}, "Zr": {"anions_around": 6.5, "median_bond_angstrom": 2.132}}, "largest_force_left_ev_angstrom": 0.024, "structure_from_learned_potential": {"lattice_angstrom": [[11.12, 0.0, 0.0], [0.0, 11.12, 0.0], [0.0, 0.0, 11.12]], "sites_fractional": [["O", 0.5736, 0.0662, 0.0808], ["O", 0.9048, 0.7723, 0.8419], ["O", 0.8041, 0.0668, 0.163], ["O", 0.3797, 0.2178, 0.1666], ["Zr", 0.9104, 0.9587, 0.8651], ["Zr", 0.0317, 0.0111, 0.1329], ["Al", 0.6354, 0.9112, 0.8042], ["Zr", 0.8412, 0.4285, 0.0589], ["O", 0.5649, 0.5677, 0.561], ["O", 0.2706, 0.8928, 0.5176], ["O", 0.1342, 0.4874, 0.7768], ["Zr", 0.648, 0.7294, 0.4894], ["O", 0.7561, 0.9485, 0.701], ["O", 0.8108, 0.6171, 0.0164], ["O", 0.9633, 0.946, 0.2975], ["Zr", 0.7879, 0.0043, 0.329], ["Al", 0.4415, 0.1472, 0.0429], ["O", 0.8222, 0.4762, 0.2314], ["O", 0.9837, 0.8387, 0.5242], ["Al", 0.8963, 0.5899, 0.5235], ["O", 0.3561, 0.7187, 0.6589], ["Al", 0.8721, 0.9363, 0.5874], ["O", 0.1726, 0.3844, 0.297], ["Zr", 0.4603, 0.6895, 0.8109], ["O", 0.0496, 0.6376, 0.9418], ["O", 0.6337, 0.2718, 0.1925], ["Zr", 0.9815, 0.3246, 0.27], ["O", 0.7125, 0.8536, 0.2338], ["O", 0.5063, 0.2797, 0.9795], ["O", 0.662, 0.4547, 0.041], ["O", 0.325, 0.7273, 0.9427], ["O", 0.4796, 0.5618, 0.9584], ["O", 0.6142, 0.6281, 0.3404], ["Al", 0.7022, 0.1645, 0.0991], ["O", 0.4419, 0.0407, 0.5819], ["O", 0.2961, 0.5201, 0.4786], ["O", 0.8172, 0.3589, 0.731], ["O", 0.7515, 0.2518, 0.9737], ["O", 0.0053, 0.0943, 0.9731], ["Zr", 0.2711, 0.9018, 0.9465], ["Zr", 0.1405, 0.9047, 0.6666], ["Zr", 0.7051, 0.5079, 0.6767], ["O", 0.0246, 0.4557, 0.1325], ["Zr", 0.3424, 0.8465, 0.3285], ["O", 0.0919, 0.1721, 0.2193], ["O", 0.8112, 0.2621, 0.3633], ["O", 0.4788, 0.8242, 0.4523], ["O", 0.2725, 0.225, 0.4698], ["Zr", 0.763, 0.6506, 0.2228], ["O", 0.3696, 0.2281, 0.7506], ["Zr", 0.1386, 0.4855, 0.9965], ["Al", 0.6516, 0.2556, 0.3492], ["Zr", 0.9976, 0.774, 0.3542], ["O", 0.8499, 0.1414, 0.8156], ["O", 0.5722, 0.0679, 0.7765], ["O", 0.5283, 0.8385, 0.9081], ["O", 0.9335, 0.5542, 0.6953], ["Zr", 0.2537, 0.2142, 0.285], ["Al", 0.6459, 0.595, 0.9719], ["O", 0.8309, 0.6852, 0.3955], ["Zr", 0.1975, 0.5647, 0.322], ["Zr", 0.6139, 0.8832, 0.0795], ["O", 0.3689, 0.0622, 0.9333], ["Al", 0.3014, 0.0615, 0.5001], ["O", 0.4662, 0.4789, 0.198], ["O", 0.9485, 0.8818, 0.0368], ["O", 0.6445, 0.6247, 0.8146], ["Zr", 0.4068, 0.3705, 0.8444], ["O", 0.8511, 0.0739, 0.5051], ["O", 0.9727, 0.3687, 0.9128], ["O", 0.9048, 0.2651, 0.1177], ["Zr", 0.6316, 0.0393, 0.5689], ["Al", 0.4062, 0.0763, 0.7678], ["O", 0.3686, 0.6506, 0.3054], ["O", 0.0233, 0.2544, 0.4391], ["Al", 0.0075, 0.6655, 0.7868], ["O", 0.6886, 0.2061, 0.6074], ["O", 0.5899, 0.3843, 0.7693], ["O", 0.5463, 0.3527, 0.4091], ["Zr", 0.482, 0.5128, 0.3984], ["Al", 0.542, 0.3737, 0.1092], ["Zr", 0.8647, 0.2656, 0.5466], ["Al", 0.9338, 0.7261, 0.0124], ["Al", 0.4088, 0.8632, 0.6034], ["Al", 0.9144, 0.2176, 0.945], ["O", 0.6116, 0.6928, 0.0961], ["O", 0.1725, 0.0795, 0.5988], ["O", 0.9812, 0.9791, 0.6967], ["O", 0.7718, 0.6688, 0.6057], ["Al", 0.9872, 0.41, 0.7537], ["O", 0.7301, 0.9277, 0.9385], ["O", 0.1928, 0.9444, 0.1035], ["Zr", 0.685, 0.23, 0.7944], ["O", 0.3283, 0.934, 0.7471], ["O", 0.1217, 0.906, 0.8538], ["O", 0.5562, 0.8354, 0.6747], ["O", 0.032, 0.2963, 0.6529], ["Al", 0.1319, 0.2248, 0.552], ["O", 0.1218, 0.716, 0.688], ["O", 0.7295, 0.8963, 0.4815], ["O", 0.0426, 0.5909, 0.4369], ["O", 0.233, 0.5806, 0.1306], ["Zr", 0.4053, 0.6443, 0.1123], ["O", 0.3088, 0.0334, 0.3399], ["O", 0.6315, 0.0989, 0.3882], ["Zr", 0.2395, 0.5779, 0.648], ["O", 0.4283, 0.8355, 0.1602], ["O", 0.1745, 0.7617, 0.3187], ["O", 0.3751, 0.5223, 0.7502], ["O", 0.9365, 0.7094, 0.1855], ["O", 0.8194, 0.4484, 0.5201], ["O", 0.2753, 0.3805, 0.9658]]}, "structure_after_r2scan": {"lattice_angstrom": [[11.09, -0.095, 0.205], [-0.095, 11.226, -0.051], [0.205, -0.051, 10.979]], "sites_fractional": [["O", 0.5684, 0.0641, 0.0826], ["O", 0.9017, 0.7722, 0.8431], ["O", 0.8017, 0.0669, 0.1599], ["O", 0.3951, 0.2348, 0.1617], ["Zr", 0.9021, 0.9603, 0.8652], ["Zr", 0.0347, 0.0126, 0.1243], ["Al", 0.6305, 0.9124, 0.8046], ["Zr", 0.8309, 0.423, 0.0701], ["O", 0.5644, 0.5717, 0.5682], ["O", 0.2748, 0.8943, 0.5167], ["O", 0.1328, 0.4872, 0.7767], ["Zr", 0.6491, 0.731, 0.4969], ["O", 0.7575, 0.9479, 0.7025], ["O", 0.8091, 0.6104, 0.019], ["O", 0.9635, 0.9469, 0.292], ["Zr", 0.7873, 0.0005, 0.3251], ["Al", 0.4428, 0.145, 0.0374], ["O", 0.8037, 0.4819, 0.2362], ["O", 0.9858, 0.8432, 0.5204], ["Al", 0.8961, 0.5908, 0.5195], ["O", 0.3573, 0.7194, 0.6624], ["Al", 0.8754, 0.9405, 0.5857], ["O", 0.1789, 0.3814, 0.2957], ["Zr", 0.4639, 0.6827, 0.8079], ["O", 0.048, 0.6396, 0.9393], ["O", 0.6361, 0.2715, 0.1957], ["Zr", 0.9923, 0.3163, 0.2673], ["O", 0.707, 0.8548, 0.2323], ["O", 0.5129, 0.2729, 0.9679], ["O", 0.6525, 0.4482, 0.0424], ["O", 0.3231, 0.7182, 0.9408], ["O", 0.4775, 0.5561, 0.9577], ["O", 0.6113, 0.6335, 0.3443], ["Al", 0.6977, 0.1598, 0.1021], ["O", 0.4469, 0.0427, 0.5804], ["O", 0.2946, 0.5196, 0.4795], ["O", 0.8168, 0.3602, 0.7371], ["O", 0.7524, 0.2527, 0.9814], ["O", 0.0051, 0.0952, 0.9652], ["Zr", 0.2768, 0.8938, 0.9401], ["Zr", 0.1401, 0.9038, 0.6661], ["Zr", 0.7073, 0.5077, 0.677], ["O", 0.0205, 0.4572, 0.1407], ["Zr", 0.3436, 0.8443, 0.3323], ["O", 0.1028, 0.1701, 0.2142], ["O", 0.8193, 0.2679, 0.3649], ["O", 0.4806, 0.8227, 0.4518], ["O", 0.2779, 0.2267, 0.4694], ["Zr", 0.7591, 0.6538, 0.2214], ["O", 0.3704, 0.2277, 0.7488], ["Zr", 0.1325, 0.4877, 0.9949], ["Al", 0.659, 0.2608, 0.3533], ["Zr", 0.9981, 0.7764, 0.3483], ["O", 0.8434, 0.1418, 0.8188], ["O", 0.5722, 0.0677, 0.7769], ["O", 0.5173, 0.8408, 0.9071], ["O", 0.9325, 0.5532, 0.6966], ["Zr", 0.2616, 0.2151, 0.2847], ["Al", 0.6443, 0.5871, 0.9738], ["O", 0.8312, 0.6872, 0.3944], ["Zr", 0.1976, 0.5626, 0.3221], ["Zr", 0.6046, 0.8797, 0.0817], ["O", 0.3655, 0.0619, 0.9323], ["Al", 0.3087, 0.0644, 0.4991], ["O", 0.4606, 0.4759, 0.2036], ["O", 0.9429, 0.8847, 0.0348], ["O", 0.6474, 0.625, 0.8174], ["Zr", 0.4057, 0.3708, 0.8422], ["O", 0.8503, 0.0762, 0.5065], ["O", 0.9713, 0.3711, 0.9155], ["O", 0.9113, 0.2628, 0.1172], ["Zr", 0.6389, 0.0438, 0.5723], ["Al", 0.4066, 0.0782, 0.7646], ["O", 0.3685, 0.6527, 0.3058], ["O", 0.0301, 0.2475, 0.4399], ["Al", 0.0039, 0.6676, 0.7846], ["O", 0.6911, 0.2096, 0.613], ["O", 0.5885, 0.3869, 0.7668], ["O", 0.5539, 0.3588, 0.4143], ["Zr", 0.4825, 0.5135, 0.4006], ["Al", 0.5301, 0.3612, 0.1167], ["Zr", 0.8681, 0.2665, 0.5493], ["Al", 0.9307, 0.7281, 0.0097], ["Al", 0.4108, 0.8632, 0.6039], ["Al", 0.9152, 0.2185, 0.9455], ["O", 0.6078, 0.6912, 0.0943], ["O", 0.1767, 0.0797, 0.5999], ["O", 0.9823, 0.9811, 0.6974], ["O", 0.775, 0.6692, 0.6071], ["Al", 0.9842, 0.4119, 0.7556], ["O", 0.7225, 0.9251, 0.9382], ["O", 0.193, 0.9418, 0.0978], ["Zr", 0.6809, 0.236, 0.8046], ["O", 0.3306, 0.9355, 0.7441], ["O", 0.1255, 0.8985, 0.8525], ["O", 0.5584, 0.8344, 0.6724], ["O", 0.0315, 0.2964, 0.6551], ["Al", 0.1345, 0.2224, 0.5547], ["O", 0.1196, 0.7156, 0.6808], ["O", 0.7313, 0.898, 0.4813], ["O", 0.0401, 0.5921, 0.4311], ["O", 0.23, 0.579, 0.1315], ["Zr", 0.4028, 0.6413, 0.1109], ["O", 0.317, 0.0366, 0.3361], ["O", 0.6391, 0.1042, 0.3899], ["Zr", 0.24, 0.5786, 0.6503], ["O", 0.4254, 0.8338, 0.1558], ["O", 0.1759, 0.7614, 0.3186], ["O", 0.3744, 0.5205, 0.749], ["O", 0.935, 0.713, 0.1805], ["O", 0.8211, 0.4484, 0.522], ["O", 0.2697, 0.3817, 0.9661]]}, "run_times": ["r²SCAN and HSE06 on the channel in our DFT code, 2 runs (3 to 12 atoms): 22 to 28 s each on 16 vCPUs (AMD EPYC, Intel Xeon).", "melt, quench and vibrations of the glass with PET-MAD, 6 runs (112 atoms): 2,454 to 3,212 s each on 4 vCPUs (AMD EPYC).", "r²SCAN relaxation of the glass in our DFT code, 6 runs (112 atoms): 98 to 473 s each on 16 vCPUs (AMD EPYC, Intel Xeon).", "levels of the glass in our DFT code, once with HSE06 and twice with dielectric-dependent PBE0, 6 runs (112 atoms): 279 to 484 s each on 16 vCPUs (AMD EPYC, Intel Xeon).", "melt and quench of the film with PET-MAD, 16 runs (124 atoms): 737 to 2,290 s each on 4 vCPUs (AMD EPYC, Intel Xeon).", "relaxation of the sheet on the film with PET-MAD and D3, 16 runs (160 atoms): 264 to 735 s each on 4 vCPUs (AMD EPYC, Intel Xeon).", "r²SCAN+rVV10 relaxation of the stack in our DFT code, 16 runs (160 atoms): 63 to 152 s each on 16 vCPUs (AMD EPYC, Intel Xeon)."]}